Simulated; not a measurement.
{"formula": "Cs2WCl4F2", "space_group": "C2/m", "property": "relaxed structure and formation energy", "method": {"name": "r²SCAN+U+rVV10 (U = 3 eV on W)", "program": "dft", "known_error": "On oxides and halides with a U in our tests, it missed measured formation enthalpies by 0.03 eV per atom and volumes by 2% on average. Its competing phases and elements may have used any of our builds. Put on one zero, their energies agreed within 0.13 meV per atom in nine of ten, but about one magnetic run in fifty ended in another state."}, "notes": ["A learned potential took the relaxation's first steps, and DFT finished it. No distortion of lower symmetry was looked for, except any that an order of spins or orbitals brings, so the crystal may be unstable against one.", "The values with spin–orbit coupling rest on a further run, with no atom moved and the spins started along c. All the others leave it out.", "The hull is built from a list of measured and predicted phases of these elements, in the same method. Most of those were relaxed by a learned potential and then loosely by DFT, which in a few left the potential's cell as it was.", "The energies of the metals with a U, and of O₂, F₂ and Cl₂, each have a shift that is fitted to measured formation enthalpies.", "In our tests on fluorides of Cr and Co, the method favoured the metal's higher valence by about 0.2 eV per metal atom, which bears on the energy above the hull.", "The formation energy is relative to bcc Cs, W's fitted energy, Cl₂'s fitted energy and F₂'s fitted energy.", "Our list of phases has no other structure of this formula, so none was compared.", "Its gap is called direct or indirect in the zone of the magnetic cell, which is twice as large as the crystal's primitive cell and folds its bands.", "The formation energy isn't corrected for spin–orbit coupling.", "The magnetic orders were compared without spin–orbit coupling, which is strong on W, and can change which is lowest.", "r²SCAN+U+rVV10 can choose the wrong magnetic order, or give one to a crystal that really has none."], "caution": "Some of these results are doubtful; see the notes after them.", "values": {"formation_energy_eV_per_atom": -2.15, "energy_above_hull_meV_per_atom": 11, "band_gap_eV": 2.05, "gap_is_direct": false, "least_direct_gap_eV": 2.11, "density_g_per_cm3": 4.4, "volume_Å3_per_atom": 26.38, "magnetic_order": "antiferromagnetic", "kind_of_order_is_decided_in_this_method": true, "net_moment_μB_per_formula_unit": 0.0, "band_gap_with_spin_orbit_eV": 2.03, "dimensions_of_bonding": 3, "is_polar": false, "nearest_neighbours_Å": {"W–F": 1.94, "W–Cl": 2.42, "Cs–F": 3.02}, "neighbours": {"Cs": "3 F (1 at 3.02 and 2 at 3.58 Å) and 8 Cl at 3.50 to 3.57 Å", "W": "2 F at 1.94 Å (180° apart) and 4 Cl at 2.42 Å [WF₂Cl₄ octahedron]", "Cl": "1 W at 2.42 Å and 4 Cs at 3.50 to 3.57 Å", "F": "1 W at 1.94 Å and 3 Cs (1 at 3.02 and 2 at 3.58 Å)"}, "lowest_mixture_of_other_formulas": [{"formula": "Cs2WCl6", "space_group": "Fm-3m", "share_of_atoms": 0.667, "formation_energy_eV_per_atom": -1.737, "structure_is_from": "the Materials Project"}, {"formula": "Cs2WF6", "space_group": "P-3m1", "share_of_atoms": 0.333, "formation_energy_eV_per_atom": -3.011, "structure_is_from": "our own calculations"}], "energy_above_that_mixture_meV_per_atom": 11}, "structure": {"cell": {"a": 11.755, "b": 7.087, "c": 5.804, "beta": 100.88}, "sites": [["Cs", "4i", 0.3319, 0, 0.6709], ["W", "2a", 0, 0, 0], ["Cl", "8j", 0.093, 0.2409, 0.8063], ["F", "4i", 0.1325, 0, 0.2568]], "relaxed_in": "r²SCAN+U+rVV10 (U = 3 eV on W)", "before_relaxation": {"source": "a calculated one from the Alexandria database", "space_group": "C2/m", "cell": {"a": 12.091, "b": 7.432, "c": 6.055, "beta": 101.79}, "sites": [["Cs", "4i", 0.3291, 0, 0.677], ["W", "2a", 0, 0, 0], ["Cl", "8j", 0.0903, 0.2352, 0.8131], ["F", "4i", 0.1335, 0, 0.2545]]}}, "notes_on_the_results": {"notes": ["Occupations of the d shells' natural orbitals, out of 1 for each spin, with U = 3 eV on W: W, majority 0.99, 0.98, 0.38, 0.32, 0.22 and minority 0.35, 0.29, 0.17, 0.15, 0.14.", "The electrons with a U may settle in several states, and this is the lowest that a search found in this cell.", "The gap in r²SCAN+U+rVV10 may be too narrow, but a U on Mo or W can also open a gap in a crystal that is really a metal."]}, "run_times": {"relaxation_and_ground_state": ["The learned potential PET-MAD, first guess at the structure, which DFT may not use (9 atoms): 18 s on 4 vCPUs (AMD EPYC).", "r²SCAN+U+rVV10 single point, 7 runs (9 atoms): from 5 s (48 k-points, light settings) to 16 s (48 k-points, spin-polarised) on 4 vCPUs, summing to 85 s.", "r²SCAN+U+rVV10 single point, 12 runs: from 5 s (18 atoms, 24 k-points, spin-polarised, light settings) to 53 s (18 atoms, 100 k-points, spin-polarised) on 16 vCPUs, summing to 3.7 min.", "r²SCAN+U+rVV10 search for the lowest filling of the orbitals, 2 runs (spin-polarised, light settings): 52 s (18 atoms, 8 k-points) and 3.8 min (9 atoms, 12 k-points) on 4 vCPUs (Intel Xeon).", "r²SCAN+U+rVV10 relaxation, 2 runs (9 atoms, 48 k-points, 6 steps): 10 s and 12 s (spin-polarised) on 16 vCPUs.", "r²SCAN+U+rVV10 single point with band energies, 3 runs (18 atoms, spin-polarised): from 11 s (12 k-points, bands at 12 k-points) to 84 s (90 k-points, bands at 92 k-points) on 16 vCPUs (Intel Xeon), summing to 2.7 min.", "r²SCAN+U+rVV10+SOC single point with band energies (18 atoms, 12 k-points, bands at 12 k-points): 21 s on 16 vCPUs (AMD EPYC).", "Together these used 2.3 vCPU-hours."]}}